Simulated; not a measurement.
{"formula": "Tl6SeI4", "space_group": "P4/mnc", "property": "relaxed structure and ground state", "method": {"name": "r²SCAN", "program": "ABINIT 10.8.3", "in_general": "The crystal is relaxed with density functional theory in ABINIT, a plane-wave PAW code, using r²SCAN, a meta-GGA functional, with spin. DFT starts from a learned potential's guess (PET-MAD or PET-OMat) where that lies near the starting structure, and from the starting structure too where the guess goes far. A few collinear magnetic orders are tried wherever a moment survives, and the relaxation keeps the starting symmetry unless such an order lowers it. All this is at 0 K, for perfectly ordered crystals, without zero-point energy, spin–orbit coupling, a Hubbard U or long-range dispersion forces. ABINIT's PAW files are the JTH set, which was made with PBE.", "caveats": ["Spin–orbit coupling, which is left out, may narrow this gap. In our tests on 202 insulators with thallium, pooled over methods from PBE and r²SCAN to hybrids and G₀W₀, it took 0.15 eV off the gap in the median, and up to 1.0."]}, "structure": {"cell": {"a": 9.34, "c": 9.845}, "sites": [["Tl", "4e", 0, 0, 0.3027], ["Tl", "8h", 0.103, 0.3132, 0], ["Se", "2a", 0, 0, 0], ["I", "8g", 0.1673, 0.6673, 0.25]], "relaxed_in": "r²SCAN", "starting_structure": "a measured one from the Crystallography Open Database", "before_relaxation": {"space_group": "P4/mnc", "cell": {"a": 9.178, "c": 9.675}, "sites": [["Tl", "4e", 0, 0, 0.3054], ["Tl", "8h", 0.1095, 0.317, 0], ["Se", "2a", 0, 0, 0], ["I", "8g", 0.163, 0.663, 0.25]]}}, "values": {"volume_Å3_per_atom": 39.04, "density_g_per_cm3": 7.01, "formation_energy_eV_per_atom": -0.7, "band_gap_eV": 1.91, "least_direct_gap_eV": 1.91, "magnetic_order": "none"}, "measured": ["Measured at an unlisted temperature: a = 9.178 Å and c = 9.675 Å (Johnsen et al., Journal of the American Chemical Society, 2011; COD 4106340). The relaxed volume is 5.4% larger. In the measured cell, the relaxed fractional coordinates put every atom within 0.07 Å of its measured place."], "notes_on_the_results": {"notes": ["Relaxed Tl₆SeI₄: space group P4/mnc, 22 atoms in the primitive cell, 39.04 Å³ per atom, 7.01 g/cm³", "Neighbours: Tl1 has 1 Se at 2.98 Å and 4 I at 3.52 Å. Tl2 has 1 Se at 3.08 Å, 6 I (2 at 3.53, 2 at 3.54 and 2 at 4.17 Å) and 1 Tl at 3.99 Å. Se has 6 Tl (2 at 2.98 and 4 at 3.08 Å). I has 8 Tl (6 at 3.52 to 3.54 and 2 at 4.17 Å). The shortest Tl–Tl distance is 3.88 Å.", "Formation energy: −0.700 eV per atom, from hcp Tl (space group P6_3/mmc), trigonal Se (space group P3_121) and solid I₂ (space group Cmce).", "Magnetism: no moments survive from a start with parallel spins.", "Band gap (r²SCAN): 1.91 eV, direct, at Γ. Spin–orbit coupling, which is left out, may narrow this gap. In our tests on 202 insulators with thallium, pooled over methods from PBE and r²SCAN to hybrids and G₀W₀, it took 0.15 eV off the gap in the median, and up to 1.0."]}, "run_times": {"this_calculation": ["ABINIT, r²SCAN single point (22 atoms, 8 k-points, spin-polarised, light settings): 9.3 min on 16 vCPUs (AMD EPYC).", "The learned potential PET-OMat, finite-difference Hessian to precondition DFT's relaxation, 2 runs (22 atoms): 11 to 13 s each on 4 vCPUs (AMD EPYC).", "ABINIT, r²SCAN relaxation, 2 runs (22 atoms): 19 min (8 k-points, 4 steps) and 32 min (36 k-points, 3 steps) on 16 vCPUs (AMD EPYC).", "ABINIT, r²SCAN single point with band energies (22 atoms, 3×3×3 k-mesh, bands at 57 k-points): 29 min on 16 vCPUs (AMD EPYC).", "Together these used 24 vCPU-hours."]}}